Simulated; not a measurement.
{"formula": "ScOF", "space_group": "Pmmn", "property": "orbital make-up of the electronic states", "method": {"name": "r²SCAN+rVV10, with Löwdin's projections of the states", "program": "our DFT code", "known_error": "In our tests on 61 crystals, our DFT code and VASP agreed within 0.05 eV on a centre and 1 point on a share nine times in ten, but another choice of orbitals often changes a share by 10 to 60% of itself, and typically moves a centre by 0.1 eV, or by 0.3 for an early metal's d and 0.7 for a metal's p."}, "notes": ["Our DFT code projects the states on free atoms' orbitals, made orthogonal by Löwdin's method, and our own script averages over energy, so counts and shares are approximate.", "A shell's centre is the mean energy of the middle 80% of its filled states, over all its element's atoms, and its marks are the means around their 10% and 90% points. Its count includes its share of the bonds, so a formally empty shell has one too.", "What a shell has below the lowest energy that is counted, as in the 2s bands of N, O and F, is left out, so its count can be short.", "Energies are from the valence-band top, and states are counted down to −12 eV. A shell may have gaps between its marks, so its centre is a mean and needn't be a level. Weight in a distant band can pull a mark far out, and the centre too.", "The shares of the highest filled and the lowest empty state are means over any states that are degenerate with them. Those within 0.3 eV can differ, since a flatter band nearby can outweigh that state.", "The rest of the states lies in shells that aren't named, such as most elements' outer s, or in no orbital, as between the atoms. Most metals' empty p shells aren't projected on, so their neighbours' counts and shares take in part of that weight.", "The d shell of Sc is wide enough to take in part of the neighbours' states, so its weight in the filled states can be too high.", "The remaining notes are on the crystal's structure and ground state.", "The gap in r²SCAN+rVV10 is typically 20 to 30% too narrow, by our tests."], "caution": "The crystal's structure or ground state is in some doubt; see the notes after the results.", "structure": {"origin_choice": 2, "cell": {"a": 3.333, "b": 3.858, "c": 5.356}, "sites": [["Sc", "2a", 0.25, 0.25, 0.191], ["O", "2b", 0.25, 0.75, 0.0605], ["F", "2b", 0.25, 0.75, 0.5701]], "relaxed_in": "r²SCAN+rVV10", "starting_structure": "a calculated one from the Open Quantum Materials Database"}, "values": {"filled_shells": {"Sc 3d": {"electrons_per_atom": 1.1, "centre_eV": -2.81, "lower_mark_eV": -4.6, "upper_mark_eV": -0.9}, "O 2p": {"electrons_per_atom": 5.0, "centre_eV": -1.74, "lower_mark_eV": -3.5, "upper_mark_eV": -0.5}, "F 2p": {"electrons_per_atom": 5.6, "centre_eV": -3.76, "lower_mark_eV": -4.7, "upper_mark_eV": -2.3}}, "shares_within_0.3_eV_of_the_valence_band_top_percent": {"O 2p": 90, "Sc 3d": 7, "F 2p": 1, "the rest": 2}, "shares_within_0.3_eV_of_the_conduction_band_bottom_percent": {"Sc 3d": 92, "O 2p": 4, "F 2p": 2, "the rest": 2}, "shares_of_the_highest_filled_state_percent": {"O 2p": 90, "Sc 3d": 7, "F 2p": 1, "the rest": 2}, "shares_of_the_lowest_empty_state_percent": {"Sc 3d": 95, "O 2p": 2, "F 2p": 1, "the rest": 2}}, "ground_state": {"method": "r²SCAN+rVV10", "program": "our DFT code", "energy_above_hull_meV_per_atom": 63, "magnetic_order": "none"}, "notes_on_the_results": {"notes": ["The remaining notes are on the crystal's structure and ground state.", "The crystal lies 63 meV per atom above another structure of this formula, one from the Materials Project in space group P2_1/c."]}, "run_times": {"this_property": ["Our DFT code, r²SCAN+rVV10 single point with density of states (6 atoms, 280 k-points, 2,618-point k-mesh for the density of states): 8 s on 16 vCPUs (Intel Xeon)."]}}